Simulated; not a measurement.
{"formula": "C6H5F3N2OS", "space_group": "Pnma", "property": "Bader charges", "method": {"name": "r²SCAN+rVV10, with Bader's analysis of the density", "program": "our DFT code", "known_error": "In our tests on over 100 crystals, our DFT code's and VASP's mean charges of an element differed by 0.01 e in the median, and by about 0.3 e at most, in perchlorates, where our DFT code's match a calculation with all the electrons."}, "notes": ["Sites are numbered by element in the order of the structure's list, and are given only where an element's atoms differ by 0.05 e or more.", "A Bader charge is not an oxidation state: in a salt it's usually smaller, and in an alloy it also counts how the atoms share the space.", "Our own script averages the atoms' charges, and gives any maximum of the density on a bond between two like atoms of a non-metal or metalloid to those atoms.", "The remaining notes are on the crystal's structure and ground state.", "In a crystal of molecules, the gap in r²SCAN+rVV10 was typically 35 to 45% narrower than by G₀W₀ in our tests."], "structure": {"cell": {"a": 16.914, "b": 6.659, "c": 6.747}, "sites": [["C", "4c", 0.0026, 0.25, 0.0049], ["C", "4c", 0.0802, 0.25, 0.3117], ["C", "4c", 0.1445, 0.25, -0.0037], ["C", "4c", 0.1511, 0.25, 0.1951], ["C", "4c", 0.215, 0.25, 0.8597], ["C", "4c", 0.4376, 0.25, 0.1682], ["H", "4c", 0.0694, 0.25, 0.7532], ["H", "4c", 0.2073, 0.25, 0.2701], ["H", "4c", 0.3865, 0.25, 0.2649], ["H", "8d", 0.0619, 0.6175, 0.5736], ["O", "4c", 0.0794, 0.25, 0.4938], ["N", "4c", 0.0085, 0.25, 0.2079], ["N", "4c", 0.073, 0.25, 0.9051], ["S", "4c", 0.4182, 0.25, 0.6222], ["F", "4c", 0.2826, 0.25, 0.9616], ["F", "8d", 0.2147, 0.0874, 0.7418]], "relaxed_in": "r²SCAN+rVV10", "starting_structure": "a measured one from the Crystallography Open Database"}, "values": {"mean_charges_e": {"C": 0.81, "H": 0.19, "O": -1.24, "N": -1.3, "S": 0.07, "F": -0.67}, "charges_of_unlike_sites_e": {"C1": 0.66, "C2": 1.42, "C3": 0.47, "C4": 0.09, "C5": 1.92, "C6": 0.29, "H1": 0.55, "H2": 0.13, "H3": 0.09, "H4": 0.08, "N1": -1.26, "N2": -1.34}, "mean_basin_volumes_Å3": {"C": 7.3, "H": 5.2, "O": 16.9, "N": 11.8, "S": 30.6, "F": 15.3}}, "ground_state": {"method": "r²SCAN+rVV10", "program": "our DFT code", "energy_above_hull_meV_per_atom": 234, "magnetic_order": "none"}, "notes_on_the_results": {"notes": ["The remaining notes are on the crystal's structure and ground state.", "Its volume ends 8% smaller than in the measured structure from which it began. The calculation leaves out thermal and zero-point expansion."]}, "run_times": {"this_property": ["Our DFT code, r²SCAN+rVV10 single point with Bader charges (72 atoms, 60 k-points): 54 s on 16 vCPUs (Intel Xeon)."]}}